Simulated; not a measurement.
{"formula": "BeO", "space_group": "P6_3mc", "property": "a dopant's or impurity's charge states, levels and formation energy", "of": {"defect": "Ga on Be's site"}, "series": ["Guests on Be's site in BeO (P6_3mc)", "Ga on Be's site in different crystals"], "results": {"r²SCAN": {"method": {"name": "r²SCAN supercell at one k-point, searched from several starting structures in PBEsol, corrected for its size, and set against HSE06's band edges, with the energies of the states that are stable or nearly so from a larger supercell of 224 atoms", "program": "VASP 6.6.1 for the supercells and the alignment of the band edges, and our DFT code for the host's permittivities, gap in HSE06 and competing phases, with our own scripts for the search, the relaxations and the size correction", "known_error": "As it's run here, 16 levels of single donors were 0.12 eV from measured ones on average, or 39% of their mean depth. It gave no value for 4 more, which may be the harder ones. The tests of the method as it's run here weren't blind: the calculation, and our rules for which values count, were refined after results on those cases had been seen, though nothing was fitted to them. With earlier builds and no larger supercell, a blind test missed our pass mark on 20 donors, whose depths were 0.15 eV from measured ones on average (75% of the mean depth). Formation energies were checked only for 8 interstitial 3d metals in Si, and were 0.43 eV (16%) from measured ones on average, and mostly too low.", "formation_energies": "They are VASP's, all lowered by 0.14 eV, which is our DFT code's difference from it on single points at a charge of +1, each with its own elements. That is because VASP's PAW files here are lighter."}, "values": {"host_band_gap_in_HSE06_eV": 9.56, "stable_charges": [1, -1, -3], "transition_levels": [{"charges": "+1/-1", "above_valence_band_eV": 7.08, "below_conduction_band_eV": 2.49}, {"charges": "-1/-3", "above_valence_band_eV": 8.83, "below_conduction_band_eV": 0.73}], "formation_energy_with_fermi_level_at_valence_band_top_eV": {"+1": -2.79, "0": 4.41, "-1": 11.37, "-2": 20.47, "-3": 29.03, "-4": 38.99, "-5": 48.95}, "formation_energy_with_fermi_level_in_mid_gap_eV": 2.0, "growth_for_these_energies": {"favours_the_defect": "most", "chemical_potentials_from_elements_at_0_K_eV": {"Ga": -0.17, "Be": -2.59}, "in_equilibrium_with": ["solid GaO from our own calculations"]}, "capture_of_a_carrier": {"charge_before": -1, "captures": "hole", "zero_phonon_line_eV": 6.96, "relaxation_energy_eV": 1.83, "mean_phonon_energy_meV": 81, "huang_rhys_factor": 22.4, "classical_barrier_to_nonradiative_capture_eV": 3.6, "emission_peak_if_radiative_eV": 5.13, "emission_width_at_300_K_eV": 0.95}}, "bader_charges": {"method": "Bader's partition of r²SCAN's density in our DFT code, on VASP's structures and spins, in units of e. They are usually much smaller than formal charges.", "by_the_cell's_charge": {"+1": {"guest": 1.94, "atom_that_it_replaces": 1.76, "nearest_neighbours": [{"element": "O", "count": 4, "mean_charge": -1.6, "in_the_perfect_crystal": -1.76}]}, "−1": {"guest": 0.77, "atom_that_it_replaces": 1.76, "nearest_neighbours": [{"element": "O", "count": 4, "mean_charge": -1.71, "in_the_perfect_crystal": -1.76}]}, "−3": {"guest": -0.6, "atom_that_it_replaces": 1.76, "nearest_neighbours": [{"element": "Be", "count": 4, "mean_charge": 1.73, "in_the_perfect_crystal": 1.76}, {"element": "O", "count": 4, "mean_charge": -1.74, "in_the_perfect_crystal": -1.76}]}}}, "second_code": {"method": "Our DFT code repeated the stable states in r²SCAN as single points on VASP's structures and spins, with its own PAW files and its own energies of the elements. It then searched each for a lower electronic state, with the spin free and the atoms held. The structures, the band edges, any change in a larger supercell and any hydrogen-like estimate are taken from the first calculation, so those aren't checked.", "levels_above_valence_band": {"(+1/−1)": {"VASP_eV": 7.08, "dft_eV": 7.11, "difference_as_percent_of_the_gap": 0.3}, "(−1/−3)": {"VASP_eV": 8.83, "dft_eV": 8.82, "difference_as_percent_of_the_gap": -0.1}}, "formation_energy_from_the_elements_in_mid_gap": {"VASP_eV": 4.55, "dft_eV": 4.41, "difference_as_percent": -3.1}, "search_by_charge": {"+1": "It found no state more than 0.05 eV lower.", "−1": "It found no state more than 0.05 eV lower.", "−3": "It found no state more than 0.05 eV lower."}}, "g0w0": {"method": "Our DFT code ran G₀W₀ from r²SCAN, without spin–orbit coupling, on the host's own cell, with a k-mesh of 5×5×3, and on the defect's closed shells, with the supercell's 104 sites and one k-point. A closed shell's quasiparticle gives the level with the atoms held, and our own code corrects that for the cell's size, taking its charge as a point. VASP's energy of the relaxation that follows is added where an electron leaves, and subtracted where one arrives. A level that takes several electrons at once is the mean of its steps. These levels weren't converged in the cell's size or checked against measurements, and a d or f level can depend strongly on the functional from which G₀W₀ starts.", "host's_gap_eV": 11.27, "levels": {"(+1/−1)": {"r²SCAN's_level_as_percent_of_HSE06's_gap": 74, "G₀W₀'s_level_above_its_valence_band_eV": 8.0, "as_percent_of_its_gap": 71, "steps": [{"from_charge": 1, "to_charge": 0, "G₀W₀'s_level_with_the_atoms_held_eV": 9.72, "r²SCAN's_relaxation_energy_eV": 1.47, "change_in_a_larger_supercell_eV": -0.01}, {"from_charge": -1, "to_charge": 0, "G₀W₀'s_level_with_the_atoms_held_eV": 6.0, "r²SCAN's_relaxation_energy_eV": 1.83, "change_in_a_larger_supercell_eV": -0.07}]}, "(−1/−3)": {"r²SCAN's_level_as_percent_of_HSE06's_gap": 92, "G₀W₀'s_level_above_its_valence_band_eV": 9.71, "as_percent_of_its_gap": 86, "steps": [{"from_charge": -1, "to_charge": -2, "G₀W₀'s_level_with_the_atoms_held_eV": 11.67, "r²SCAN's_relaxation_energy_eV": 1.44, "change_in_a_larger_supercell_eV": -0.12}, {"from_charge": -3, "to_charge": -2, "G₀W₀'s_level_with_the_atoms_held_eV": 8.04, "r²SCAN's_relaxation_energy_eV": 1.79, "change_in_a_larger_supercell_eV": -0.51}]}}}}, "HSE06": {"method": {"name": "HSE06 supercell at one k-point, with the atoms relaxed from where r²SCAN left them after a search in PBEsol, and corrected for its size, with r²SCAN's changes of energy in a larger supercell of 224 atoms", "program": "Our DFT code, after the semilocal runs in VASP 6.6.1, with our own scripts for the search, the relaxations and the size correction", "known_error": "As it's run here, 19 levels of single donors were 0.10 eV from measured ones on average, or 32% of their mean depth. It gave no value for 1 more, which may be the harder ones. The tests of the method as it's run here weren't blind: the calculation, and our rules for which values count, were refined after results on those cases had been seen, though nothing was fitted to them. With an earlier build of VASP, no larger supercell and the atoms held, a blind test missed our pass mark on 20 donors, whose depths were 0.13 eV from measured ones on average (59% of the mean depth)."}, "values": {"host_band_gap_eV": 9.56, "stable_charges": [1, -1, -3], "transition_levels": [{"charges": "+1/-1", "above_valence_band_eV": 7.0, "below_conduction_band_eV": 2.56}, {"charges": "-1/-3", "above_valence_band_eV": 8.69, "below_conduction_band_eV": 0.87}]}}, "DD-RSH-CAM": {"method": {"name": "DD-RSH-CAM supercell at one k-point, with the atoms relaxed from where r²SCAN left them after a search in PBEsol, and corrected for its size, with r²SCAN's changes of energy in a larger supercell of 224 atoms", "program": "Our DFT code, after the semilocal runs in VASP 6.6.1, with our own scripts for the search, the relaxations and the size correction", "known_error": "As it's run here, 20 levels of single donors were 0.15 eV from measured ones on average, or 50% of their mean depth, and mostly too deep. The tests of the method as it's run here weren't blind: the calculation, and our rules for which values count, were refined after results on those cases had been seen, though nothing was fitted to them. With an earlier build of VASP, no larger supercell and the atoms held, a blind test missed our pass mark on 17 donors, whose depths were 0.19 eV from measured ones on average (79% of the mean depth)."}, "values": {"host_band_gap_eV": 11.66, "stable_charges": [1, -1, -3, -5], "further_charges_may_be_stable": true, "transition_levels": [{"charges": "+1/-1", "above_valence_band_eV": 8.59, "below_conduction_band_eV": 3.07}, {"charges": "-1/-3", "above_valence_band_eV": 10.15, "below_conduction_band_eV": 1.51}, {"charges": "-3/-5", "above_valence_band_eV": 11.26, "below_conduction_band_eV": 0.4}]}}}, "agreement": "The functionals r²SCAN, HSE06 and DD-RSH-CAM agree that this defect can turn positive (a donor level) or negative (an acceptor level), but not on its charges: in r²SCAN and HSE06 it is stable at a charge of +1, −1 and −3; in DD-RSH-CAM at +1, −1, −3 and −5. A level counts here however deep it is, and needn't dope the crystal. Further charges may be stable in DD-RSH-CAM. Of the levels that can be compared, (−1/−3) differs most: r²SCAN, HSE06 and DD-RSH-CAM put it 92%, 91% and 87% of the way up their gaps, and differ by 5% of the gap. These results aren't independent: the hybrids start from r²SCAN's structures and spins, or from each other's, and try no other charge, and r²SCAN takes HSE06's band edges.", "formation_energy_from_the_elements_in_mid_gap": {"about": "The guest comes from its element at 0 K, and any atom that it replaces returns to its own, so no compound limits their chemical potentials. The Fermi level is in the middle of HSE06's gap, and each method has its own lowest charge there. The elements have r²SCAN's structures and magnetic orders in each method, but for weak moments and moves worth under 0.05 eV, and any change that r²SCAN found in a larger supercell is added in each. Unless it's noted otherwise, the r²SCAN and rev-vdW-DF2 values are VASP's, shifted by our DFT code's difference from it on single points in r²SCAN. The HSE06 value comes from the same code and supercells as its levels, with no dispersion forces. The rev-vdW-DF2 value comes from single points in VASP on r²SCAN's structures and spins, at each charge within 0.5 eV of the lowest in r²SCAN. HSE06's and rev-vdW-DF2's formation energies haven't been checked against measurements.", "r²SCAN": {"program": "VASP, shifted towards our DFT code", "charge": 1, "energy_eV": 4.41}, "HSE06": {"program": "our DFT code", "charge": 1, "energy_eV": 4.43, "by_charge_with_fermi_level_at_valence_band_top_eV": {"+1": -0.35, "−1": 13.65, "−3": 31.04}}, "rev-vdW-DF2": {"program": "VASP, shifted towards our DFT code", "charge": 1, "energy_eV": 4.66}, "agreement": {"on_the_sign": "they agree", "spread_eV": 0.25, "spread_as_percent_of_the_mean_size": 6}}, "explaining_quantities": {"about": "These are for the first supercell, and the charges that came out stable, except those whose energy is only an estimate. Each functional relaxes from the last one's structure, and stops once it's predicted to gain under 8 meV more (16 in r²SCAN, after its first step), so distances may be a few hundredths of an Å off its own minimum, or still the last one's. One k-point can split bonds that should be equal, by as much as 6% for a soft centre in a narrow gap, and so a splitting of that size doesn't show a real distortion. A guest's move off its site may be false too. Orbitals are Kohn–Sham ones at the supercell's one k-point, which misses the band edges, and count from that functional's own valence-band top with no correction for the cell's charge, so they aren't transition levels. The nearest atoms needn't all be bonded.", "host_band_edges_on_r²SCAN's_structure_with_the_mean_potentials_aligned": {"r²SCAN": {"valence_band_top_eV": 0.0, "conduction_band_bottom_eV": 8.57}, "HSE06": {"valence_band_top_eV": -0.89, "conduction_band_bottom_eV": 8.67}}, "host_static_permittivity_in_r²SCAN_principal_values": [6.7, 6.7, 7.5], "r²SCAN": {"moments_and_shares": "within VASP's atomic spheres", "nearest_atoms_of_the_replaced_atom_Å": {"O": [1.64, 1.64, 1.64, 1.65]}, "by_charge": {"+1": {"nearest_atoms_Å": {"O": [1.81, 1.81, 1.81, 1.82]}, "guest_off_its_site_Å": 0.03, "largest_move_of_a_host_atom_Å": 0.18, "the_cell's_moment_μB": 0, "highest_filled_orbital": {"eV": -0.24, "percent_on_the_guest": 0}, "lowest_empty_orbital": {"eV": 7.27, "percent_on_the_guest": 35}}, "-1": {"nearest_atoms_Å": {"O": [2.02, 2.02, 2.04, 2.3]}, "guest_off_its_site_Å": 0.13, "largest_move_of_a_host_atom_Å": 0.77, "the_cell's_moment_μB": 0, "highest_filled_orbital": {"eV": 4.91, "percent_on_the_guest": 45}, "lowest_empty_orbital": {"eV": 8.5, "percent_on_the_guest": 43}}, "-3": {"nearest_atoms_Å": {"O": [2.05, 2.15, 2.16, 2.42], "Be": [2.24, 2.26, 2.33, 2.47, 2.54]}, "guest_off_its_site_Å": 0.32, "largest_move_of_a_host_atom_Å": 0.79, "the_cell's_moment_μB": 0, "highest_filled_orbital": {"eV": 5.81, "percent_on_the_guest": 33}, "lowest_empty_orbital": {"eV": 8.25, "percent_on_the_guest": 40}}}}, "HSE06": {"moments_and_shares": "Hirshfeld's and Voronoi's, in our DFT code", "nearest_atoms_of_the_replaced_atom_Å": {"O": [1.64, 1.64, 1.64, 1.65]}, "by_charge": {"+1": {"nearest_atoms_Å": {"O": [1.8, 1.81, 1.8, 1.82]}, "guest_off_its_site_Å": 0.03, "largest_move_of_a_host_atom_Å": 0.17, "the_cell's_moment_μB": 0, "highest_filled_orbital": {"eV": -0.26, "percent_on_the_guest": 0}, "lowest_empty_orbital": {"eV": 8.58, "percent_on_the_guest": 26}}, "-1": {"nearest_atoms_Å": {"O": [2.01, 2.01, 2.02, 2.33]}, "guest_off_its_site_Å": 0.11, "largest_move_of_a_host_atom_Å": 0.78, "the_cell's_moment_μB": 0, "highest_filled_orbital": {"eV": 5.31, "percent_on_the_guest": 40}, "lowest_empty_orbital": {"eV": 9.56, "percent_on_the_guest": 26}}, "-3": {"nearest_atoms_Å": {"O": [2.05, 2.14, 2.17, 2.41], "Be": [2.24, 2.26, 2.34, 2.47, 2.54]}, "guest_off_its_site_Å": 0.32, "largest_move_of_a_host_atom_Å": 0.79, "the_cell's_moment_μB": 0, "highest_filled_orbital": {"eV": 6.18, "percent_on_the_guest": 23}, "lowest_empty_orbital": {"eV": 9.28, "percent_on_the_guest": 26}}}}, "DD-RSH-CAM": {"moments_and_shares": "Hirshfeld's and Voronoi's, in our DFT code", "nearest_atoms_of_the_replaced_atom_Å": {"O": [1.64, 1.64, 1.64, 1.65]}, "by_charge": {"+1": {"nearest_atoms_Å": {"O": [1.8, 1.8, 1.8, 1.81]}, "guest_off_its_site_Å": 0.03, "largest_move_of_a_host_atom_Å": 0.17, "the_cell's_moment_μB": 0, "highest_filled_orbital": {"eV": -0.29, "percent_on_the_guest": 0}, "lowest_empty_orbital": {"eV": 11.0, "percent_on_the_guest": 24}}, "-1": {"nearest_atoms_Å": {"O": [2.0, 2.0, 2.01, 2.34]}, "guest_off_its_site_Å": 0.12, "largest_move_of_a_host_atom_Å": 0.8, "the_cell's_moment_μB": 0, "highest_filled_orbital": {"eV": 5.92, "percent_on_the_guest": 42}, "lowest_empty_orbital": {"eV": 11.69, "percent_on_the_guest": 25}}, "-3": {"nearest_atoms_Å": {"O": [2.03, 2.13, 2.18, 2.42], "Be": [2.22, 2.24, 2.34, 2.48]}, "guest_off_its_site_Å": 0.31, "largest_move_of_a_host_atom_Å": 0.79, "the_cell's_moment_μB": 0, "highest_filled_orbital": {"eV": 6.75, "percent_on_the_guest": 24}, "lowest_empty_orbital": {"eV": 11.48, "percent_on_the_guest": 26}}, "-5": {"nearest_atoms_Å": {"O": [2.02, 2.43, 2.44, 2.45], "Be": [2.19, 2.21, 2.22, 2.35, 2.36, 2.46, 2.47, 2.48]}, "guest_off_its_site_Å": 0.4, "largest_move_of_a_host_atom_Å": 0.77, "the_cell's_moment_μB": 0, "highest_filled_orbital": {"eV": 6.64, "percent_on_the_guest": 23}, "lowest_empty_orbital": {"eV": 12.12, "percent_on_the_guest": 16}}}}}, "structure": {"host": {"relaxed_in": "r²SCAN", "relaxed_by": "our DFT code", "cell": {"a": 2.691, "c": 4.371}, "sites": [["Be", "2b", "1/3", "2/3", 0], ["O", "2b", "1/3", "2/3", 0.3777]], "starting_structure": "a measured one from the Crystallography Open Database"}, "defect_in_r²SCAN": {"supercell_vectors_Å": [[6.727, 6.991, 0.0], [-2.691, 9.321, 0.0], [4.036, 2.33, 8.741]], "the_16_nearest_atoms_from_the_guest_by_charge_Å": {"+1": [["O", 0.0, 1.72, -0.56], ["O", -1.49, -0.86, -0.56], ["O", 1.49, -0.86, -0.56], ["O", 0.0, 0.0, 1.82], ["O", 0.0, 0.0, -2.65], ["Be", -1.39, -0.8, -2.23], ["Be", 0.0, 1.61, -2.23], ["Be", 1.39, -0.8, -2.23], ["Be", 1.38, -2.4, 0.03], ["Be", 1.39, 2.4, 0.03], ["Be", -2.77, 0.01, 0.03], ["Be", 2.77, 0.0, 0.03], ["Be", -1.39, -2.4, 0.03], ["Be", -1.39, 2.4, 0.03], ["Be", 1.39, -0.8, 2.27], ["Be", -1.39, -0.8, 2.27]], "-1": [["O", -1.62, -0.9, -0.8], ["O", -0.05, 1.85, -0.82], ["O", 1.59, -0.94, -0.85], ["O", -0.06, 0.02, 2.29], ["Be", 1.31, -0.78, 2.16], ["Be", 2.69, -0.02, -0.14], ["Be", -0.04, 1.6, 2.18], ["Be", 1.34, -2.34, -0.14], ["Be", 1.3, 2.37, -0.14], ["Be", -1.42, -0.78, 2.18], ["Be", -1.43, -2.34, -0.14], ["Be", -1.39, 2.39, -0.13], ["Be", -2.77, -0.01, -0.14], ["O", -0.04, 0.01, -2.82], ["Be", -1.43, -0.79, -2.36], ["Be", -0.04, 1.62, -2.37]], "-3": [["O", 0.1, 1.77, -1.03], ["O", -1.49, -1.19, -0.98], ["O", -0.05, -0.12, 2.16], ["Be", -2.23, -0.01, -0.16], ["Be", -1.26, 1.86, -0.19], ["Be", 1.31, -0.87, 1.73], ["O", 1.74, -1.25, -1.13], ["Be", 2.45, -0.17, -0.24], ["Be", -0.01, 1.47, 2.07], ["Be", 1.4, 2.21, -0.31], ["Be", -1.4, -0.93, 2.05], ["Be", -1.34, -2.55, -0.32], ["Be", 0.05, 1.44, -2.52], ["Be", 1.42, -2.53, -0.35], ["O", 1.36, 2.18, 1.4], ["O", -1.33, 2.23, 1.48]]}}}, "notes": {"on all the methods": ["Charges from +1 to −5 were calculated, in a supercell of 104 atoms whose images lie 9.7 Å apart. There, at one mean-value k-point, away from Γ, VASP relaxed 86 defect structures with PBEsol, and then, with r²SCAN, the best at each charge that the defect held. A relaxation stops, often at its first step in the second functional, once it is predicted to gain under 4 meV more in the first or 8 meV in the second (16 after its first step), and that gain is counted. One that runs out of steps may have up to 50 meV left. The size correction (after Kumagai and Oba) uses a static permittivity of 6.7 to 7.5 by axis. Of the structures in PBEsol, 48 began from random distortions, at charges of +1, 0, −1, −2, −3 and −4. Where PBEsol left other forms near the best there, the lowest few were relaxed in r²SCAN too. Last, ten in PBEsol began from the best structure of a nearby charge. That stage found no clearly lower state that is counted.", "Only the nearest neighbours are listed, so longer bonds may be left out.", "Every value leaves out spin–orbit coupling, which in r²SCAN hardly changes the host's gap.", "The host was relaxed with its symmetry kept. On a coarser k-mesh that both codes took, VASP's gap with the supercell's PAW files differs from our DFT code's in HSE06 by +0.000 eV (+0.0%), and in DD-RSH-CAM by −0.006 eV (−0.1%).", "DD-RSH-CAM's share of exact exchange comes from the electronic permittivity in r²SCAN, and wasn't made self-consistent. Fitted to the screening in the random-phase approximation on r²SCAN's bands, its inverse range is 1.55 Å⁻¹.", "The search can still miss a lower structure. In 91 settled defects of a random sample, twelve further random starting structures at each charge that they held lowered the least energy at some Fermi level by over 0.1 eV in 11, in r²SCAN's first supercell. The median of those falls was 0.4 eV (17% of the gap), and the largest 1.9 eV. Counting unstable charges too, 27 of 424 states fell by over 0.1 eV. This record's values include no such further random structures.", "To scale any error here, 0.1 eV is 1% of this crystal's gap in HSE06. The tests and other runs of ours that the methods' notes cite mostly used earlier builds of the programs."], "on r²SCAN": ["Aligned by the mean electrostatic potential, HSE06's valence-band top lies 0.89 eV below r²SCAN's, and its conduction-band bottom 0.10 eV above r²SCAN's, whose gap is 8.57 eV with the supercell's settings. Unless it is said below, a deep level stays put while those edges move, so its depth changes by that edge's shift.", "With r²SCAN, VASP also relaxed the states that are stable or nearly so in a larger supercell, of 224 atoms whose images lie 12.5 Å apart, and corrected them likewise. That changed their energies by −0.05 eV at +1, −0.07 eV at 0, −0.13 eV at −1, −0.26 eV at −2 and −0.77 eV at −3. The results include those changes, while the structures and the relaxation that follows a capture are the first cell's. Any other charge takes the change of the nearest one that was repeated. Counting from the valence-band top, the first cell alone gave (+1/−1) at 7.12 eV; (−1/−3) at 9.15 eV. A still larger cell might move (−1/−3) by up to as much again, either way.", "The level (+1/−1) takes more than one electron at once (negative U), and there the charge 0 lies 0.12 eV higher. The level (−1/−3) takes more than one electron at once (negative U), and there the charge −2 lies 0.27 eV higher.", "At a charge of +1, it has 4 O at 1.81 Å, where Be had 4 O at 1.64 Å. At a charge of −1, it has 4 O at 2.02 to 2.30 Å, where Be had 4 O at 1.64 Å, and one O atom has moved 0.8 Å away from the defect's site. At a charge of −3, it has 4 O at 2.05 to 2.42 Å and 4 Be at 2.24 to 2.47 Å, where Be had 4 O at 1.64 Å, and lies 0.3 Å off the site, and one O atom has moved 0.8 Å away from the defect's site.", "At a charge of −5 it or the atoms near it can rearrange, but the best such structure that was found misses being stable by 0.79 eV where it comes nearest: it has 4 O at 2.04 to 2.46 Å and 8 Be at 2.19 to 2.44 Å, where Be had 4 O at 1.64 Å, and lies 0.4 Å off the site, and 4 O atoms have moved 0.6 to 0.8 Å away from the defect's site.", "At a charge of −1 the defect can capture a hole from the valence-band top, which frees 6.96 eV. The atoms then move, by 2.1 amu^½ Å in mass-weighted distance, and give 1.83 eV to phonons, so the emission peaks at 5.13 eV. Of that relaxation, 0.43 eV is the correction for the cell's size, mostly for the ions' polarisation beyond it. The motion and its forces are only those within the cell. By the forces that set off that motion, the phonons' mean energy is 81 meV, and so the Huang–Rhys factor is 22. That makes the band 0.91 eV wide at half its height in the cold, and 0.95 eV at 300 K. The two states' parabolas cross 3.6 eV up, which is the classical barrier to capture without light. Any error in HSE06's gap passes into these energies. This capture is at the level (0/−1), 6.96 eV above the valence-band top and 2.61 eV below the conduction-band bottom. That isn't among the levels above, since the state at a charge of 0 misses being stable by 0.12 eV where it comes nearest. In that state, with one unpaired electron and 57% of the atoms' spin on one Ga and one O, it has 4 O at 1.93 to 1.98 Å, where Be had 4 O at 1.64 Å. Stiff modes rule the phonons' mean energy, so the Huang–Rhys factor is a lower bound. The hole is taken from its band's edge, though by this method it first traps itself in this crystal, by 0.62 eV, which would lower the zero-phonon line by as much. In our tests of an earlier version of this method in GaN, emission peaks were 0.15 to 0.9 eV too low, or 4 to 26% of its gap.", "O₂ is taken as no richer than at 1000 K and 1 bar, and all else is at 0 K. With the Fermi level less than 2.79 eV above the valence-band top its energy is below zero, so it would form until it had pushed the Fermi level back.", "The size correction reaches 6.8 eV in the first supercell, so the energy at a charge of −3, −4 and −5 is less sure. HSE06 often makes so wide a gap too narrow, by a few tenths of an eV or, in the widest, by over 2 eV, so levels may lie further from one edge or both than is given, and one just inside the true gap may be missed. The edges' error also passes into the formation energies of charged states, and of those with a shallow or localised carrier.", "The chemical potentials rest on energies at 0 K in r²SCAN, by our DFT code, of the elements, the host and any competing phases, each relaxed within its symmetry and searched for lower magnetic states in small cells. Those phases were picked from lists of known and predicted crystals by earlier calculations and learned potentials' estimates, so one may have been missed. Unmeasured cells that seem to be only the host with a little of the guest weren't counted.", "The formation energy depends only on the difference between the two chemical potentials, and other pairs may give the same.", "The potentials depend on a compound of which our lists have no measured structure. If it isn't really so stable, the defect would usually cost less."], "on HSE06": ["Our DFT code then relaxed the perfect cell and seven of the defect's structures in HSE06, on the same lattice. The perfect cell's atoms hardly moved. The valence-band top and the gap of 9.56 eV are HSE06's by our DFT code for the crystal's own cell, whose atoms were relaxed likewise, but on a k-mesh and with its symmetry kept. That hardly changed the gap.", "At each structure's end our DFT code searched for a lower electronic state, with the net spin free. The atoms were held in that search, so it can miss a state that is lower only once they have moved. For the states that count it found none more than 0.03 eV lower.", "With r²SCAN, VASP also relaxed the states that are stable or nearly so in a larger supercell, of 224 atoms whose images lie 12.5 Å apart, and corrected them likewise. That changed their energies by −0.05 eV at +1, −0.07 eV at 0, −0.13 eV at −1, −0.26 eV at −2 and −0.77 eV at −3. HSE06 wasn't run in that cell, and its energies at those charges are given the same changes. A still larger cell might move a level by up to as much again, either way. Any other charge takes the change of the nearest one that was repeated.", "As the Fermi level rises through the gap, the defect's charge goes from +1 to −1, then −3. (+1/−1) lies 7.00 eV above the valence-band top and 2.56 eV below the conduction-band bottom. It takes more than one electron at once (negative U), and there the charge 0 lies 0.19 eV higher. (−1/−3) lies 8.69 eV above the valence-band top and 0.87 eV below the conduction-band bottom. It takes more than one electron at once (negative U), and there the charge −2 lies 0.31 eV higher.", "Counting from the valence-band top, the study from r²SCAN's energies, in the same gap, has (+1/−1) at 7.08 eV; (−1/−3) at 8.83 eV.", "At a charge of +1, it has 4 O at 1.81 Å, where Be had 4 O at 1.64 Å. At a charge of −1, it has 4 O at 2.01 to 2.33 Å, where Be had 4 O at 1.64 Å, and one O atom has moved 0.8 Å away from the defect's site. At a charge of −3, it has 4 O at 2.05 to 2.41 Å and 4 Be at 2.24 to 2.47 Å, where Be had 4 O at 1.64 Å, and lies 0.3 Å off the site, and one O atom has moved 0.8 Å away from the defect's site.", "At a charge of −5 it can rearrange, but the best such structure that was found misses being stable by 0.39 eV where it comes nearest: it has 4 O at 2.03 to 2.46 Å and 8 Be at 2.18 to 2.45 Å, where Be had 4 O at 1.64 Å, and lies 0.4 Å off the site, and 4 O atoms have moved 0.6 to 0.8 Å away from the defect's site.", "The defect's own relaxation in HSE06 gained 0.00 eV at +1, 0.00 eV at 0, 0.01 eV at −1, 0.02 eV at −2, 0.02 eV at −3, 0.02 eV at −4 and 0.01 eV at −5.", "The following capture's numbers are only for information, and aren't settled, since one of its two states isn't counted as stable. At a charge of −1 the defect can capture a hole from the valence-band top, which frees 6.81 eV. The atoms then move, by 2.2 amu^½ Å in mass-weighted distance, and give 1.78 eV to phonons, so the emission peaks at 5.03 eV. Of that relaxation, 0.42 eV is the correction for the cell's size, mostly for the ions' polarisation beyond it. The motion and its forces are only those within the cell. By the forces that set off that motion, the phonons' mean energy is 81 meV, and so the Huang–Rhys factor is 22. That makes the band 0.89 eV wide at half its height in the cold, and 0.93 eV at 300 K. The two states' parabolas cross 3.6 eV up, which is the classical barrier to capture without light. Any error in HSE06's gap passes into these energies. This capture is at the level (0/−1), 6.81 eV above the valence-band top and 2.75 eV below the conduction-band bottom. That isn't among the levels above, since the state at a charge of 0 misses being stable by 0.19 eV where it comes nearest. In that state, with one unpaired electron and 48% of the atoms' spin on one Ga and one O, it has 4 O at 1.91 to 1.98 Å, where Be had 4 O at 1.64 Å.", "HSE06 often makes so wide a gap too narrow, by a few tenths of an eV or, in the widest, by over 2 eV, so levels may lie further from one edge or both than is given, and one just inside the true gap may be missed."], "on DD-RSH-CAM": ["Our DFT code then relaxed the perfect cell and seven of the defect's structures in DD-RSH-CAM, on the same lattice. The perfect cell's atoms hardly moved. The valence-band top and the gap of 11.66 eV are DD-RSH-CAM's by our DFT code for the crystal's own cell, whose atoms were relaxed likewise, but on a k-mesh and with its symmetry kept. That narrowed the gap by 0.01 eV. DD-RSH-CAM's share of exact exchange falls from 100% at short range to 34% at long range, which is the inverse of the crystal's electronic permittivity, and is half way between at 0.3 Å.", "At each structure's end our DFT code searched for a lower electronic state, with the net spin free. The atoms were held in that search, so it can miss a state that is lower only once they have moved. For the states that count it found none more than 0.03 eV lower.", "With r²SCAN, VASP also relaxed the states that are stable or nearly so in a larger supercell, of 224 atoms whose images lie 12.5 Å apart, and corrected them likewise. That changed their energies by −0.05 eV at +1, −0.07 eV at 0, −0.13 eV at −1, −0.26 eV at −2 and −0.77 eV at −3. DD-RSH-CAM wasn't run in that cell, and its energies at those charges are given the same changes. A still larger cell might move a level by up to as much again, either way. Any other charge takes the change of the nearest one that was repeated.", "As the Fermi level rises through the gap, the defect's charge goes from +1 to −1, then −3, then −5. (+1/−1) lies 8.59 eV above the valence-band top and 3.07 eV below the conduction-band bottom. It takes more than one electron at once (negative U), and there the charge 0 lies 0.21 eV higher. (−1/−3) lies 10.15 eV above the valence-band top and 1.51 eV below the conduction-band bottom. It takes more than one electron at once (negative U), and there the charge −2 lies 0.34 eV higher. (−3/−5) lies 11.26 eV above the valence-band top and 0.40 eV below the conduction-band bottom. It takes more than one electron at once, but there the charge −4 lies 0.09 eV higher, so near that a negative U isn't shown.", "Counting from the valence-band top, the study from r²SCAN's energies, in HSE06's gap of 9.6 eV, has (+1/−1) at 7.08 eV; (−1/−3) at 8.83 eV. That puts (+1/−1) 2.49 eV and (−1/−3) 0.73 eV below HSE06's conduction-band bottom.", "At a charge of +1, it has 4 O at 1.80 Å, where Be had 4 O at 1.64 Å. At a charge of −1, it has 4 O at 2.00 to 2.34 Å, where Be had 4 O at 1.64 Å, and one O atom has moved 0.8 Å away from the defect's site. At a charge of −3, it has 4 O at 2.03 to 2.42 Å and 3 Be at 2.22 to 2.34 Å, where Be had 4 O at 1.64 Å, and lies 0.3 Å off the site, and one O atom has moved 0.8 Å away from the defect's site. At a charge of −5, it has 4 O at 2.02 to 2.45 Å and 7 Be at 2.19 to 2.47 Å, where Be had 4 O at 1.64 Å, and lies 0.4 Å off the site, and 4 O atoms have moved 0.6 to 0.8 Å away from the defect's site.", "The defect's own relaxation in DD-RSH-CAM gained 0.01 eV at +1, 0.06 eV at 0, 0.04 eV at −1, 0.04 eV at −2, 0.04 eV at −3, 0.05 eV at −4 and 0.05 eV at −5.", "The following capture's numbers are only for information, and aren't settled, since one of its two states isn't counted as stable. At a charge of −1 the defect can capture a hole from the valence-band top, which frees 8.38 eV. The atoms then move, by 3.0 amu^½ Å in mass-weighted distance, and give 1.95 eV to phonons, so the emission peaks at 6.44 eV. Of that relaxation, 0.43 eV is the correction for the cell's size, mostly for the ions' polarisation beyond it. The motion and its forces are only those within the cell. By the forces that set off that motion, the phonons' mean energy is 84 meV, and so the Huang–Rhys factor is 23. That makes the band 0.95 eV wide at half its height in the cold, and 0.99 eV at 300 K. The two states' parabolas cross 5.3 eV up, which is the classical barrier to capture without light. Any error in DD-RSH-CAM's gap passes into these energies. This capture is at the level (0/−1), 8.38 eV above the valence-band top and 3.28 eV below the conduction-band bottom. That isn't among the levels above, since the state at a charge of 0 misses being stable by 0.21 eV where it comes nearest. In that state, with one unpaired electron and 47% of the atoms' spin on one Ga and one O, it has 4 O at 1.89 to 1.93 Å, where Be had 4 O at 1.64 Å.", "At a charge of −5 the correction for the cell's size is 7.4 eV. It takes the charge as a point, and hasn't been tested here at so high a charge, so what rests on that state is less sure than usual.", "In our tests on oxides of Zn, Cd or main-group metals, DD-RSH-CAM's gap was usually wider than the measured one, in nine of them by 0.7 eV on average. So this gap may be too wide, and levels may lie nearer one edge or both than is given."]}, "run_times": ["HSE06 single point, with a search for lower states, in our DFT code, 2 runs (104 atoms): 123 to 309 s each on 8 vCPUs (AMD EPYC, Intel Xeon).", "HSE06 relaxation, with a search for lower states, in our DFT code, 8 runs (104 atoms): 61 to 747 s each on 8 vCPUs (AMD EPYC, Intel Xeon).", "HSE06 band edges of the host in our DFT code, 2 runs (4 atoms): 5 to 6 s each on 16 vCPUs (AMD EPYC).", "HSE06 relaxation of the host's own cell in our DFT code (4 atoms): 7 s on 8 vCPUs (AMD EPYC).", "DD-RSH-CAM single point, with a search for lower states, in our DFT code, 2 runs (104 atoms): 230 to 352 s each on 8 vCPUs (AMD EPYC, Intel Xeon).", "DD-RSH-CAM relaxation, with a search for lower states, in our DFT code, 8 runs (104 atoms): 119 to 1,529 s each on 8 vCPUs (AMD EPYC, Intel Xeon).", "DD-RSH-CAM band edges of the host in our DFT code (4 atoms): 6 s on 16 vCPUs (AMD EPYC).", "DD-RSH-CAM relaxation of the host's own cell in our DFT code (4 atoms): 14 s on 8 vCPUs (AMD EPYC).", "DD-RSH-CAM band edges of the host in our DFT code (4 atoms): 28 s on 8 vCPUs (Intel Xeon).", "HSE06 single point of a reference in our DFT code, 2 runs (2 to 4 atoms): 10 to 37 s each on 8 vCPUs (AMD EPYC).", "r²SCAN single point, with a search for lower states, in our DFT code, 4 runs (104 atoms): 68 to 144 s each on 8 vCPUs (Intel Xeon).", "r²SCAN single point of a reference in our DFT code, 2 runs (2 to 4 atoms): 3 to 4 s each on 8 vCPUs (AMD EPYC).", "G₀W₀ of the host in our DFT code (4 atoms): 12 s on 16 vCPUs (Intel Xeon).", "G₀W₀ of a doped supercell in our DFT code, 3 runs (104 atoms): 38 to 110 s each on 16 vCPUs (Intel Xeon)."]}